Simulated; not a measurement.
{"material": "amorphous SiO₂/largely crystalline HfO₂ with an oxide layer of 75% Dy and 25% Na", "family": "dipole layers between amorphous silica and largely crystalline hafnia", "design": {"dopant": "Na", "codopant": "Dy", "share": 75}, "added_cations_1e14_per_cm2": {"Dy": 5.44, "Na": 1.81}, "method": "Learned potentials made this structure. NEP89 quenched the two films, and PET-MAD relaxed them, and then, with every mass set to 25 u, melted the middle of the stack at 5000 K, held it at 3200 K for 4.5 ps, cooled it to 1400 K in 9 ps and then to 100 K, and relaxed it. r²SCAN in our DFT code at 500 eV (PAW, Γ point, dipole correction) then relaxed it for up to 12 steps, towards 0.12 eV/Å. Atoms tagged 0 stayed where the potentials put them, and those tagged 2 moved as one body. The undoped stacks' and crystalline oxides' values were calculated beforehand in our DFT code, with the same PAW files. A threshold shift is the vacuum step of a blank, which is the same stack with a layer of HfO₂, less this stack's. The learned potential is poor for open 4f shells, so it melted Y in place of Dy, and only the DFT relaxation tells the two apart. There Dy is trivalent, with its 4f electrons held in the core, so their levels are left out of the gap.", "check_against_measurements": "This method missed its check: for six elements, differences between mean shifts were 0.32 V off, where 0.25 was allowed and predicting no change gives 0.44. That supports a large change's direction, and not its size. The other quantities are unchecked. Measured with Dy alone, in other stacks: about −0.25 V from a 1 nm cap, of which an unknown share reached the interface (Van Elshocht et al., Journal of Vacuum Science and Technology B 27, 209, 2009). No measured shift was compared for Na.", "limits": "There is no silicon channel, gate metal or fixed charge, and the layer was put at the interface by hand. The potentials have no explicit long-range electrostatics. PET-MAD's energies favour large dipoles more than r²SCAN's do, so it probably exaggerates differences between layers. The slab's free faces can set its gap. The melt's height is fixed by an assumed volume for each oxide, which the added thickness mostly repeats.", "note": "This is one small glass. Its step scatters from glass to glass by 0.6 to 1.2 V, depending on the layer, so only the mean of many is a prediction. A state's shares are as our DFT code divides it among the atoms, and another division would give other shares.", "caution": "Some of these results are doubtful; see the notes after them.", "zero_of_the_shifts": "The blank only adds HfO₂ to HfO₂, which should shift nothing, yet its vacuum step lies 0.26 ± 0.05 V from that of the stack with no layer, for an unknown cause. So the zero of these shifts is unsure by about that much, and those from the blank were mostly more negative than the measured ones.", "threshold_shift_of_all_cells_V": {"mean": -0.84, "standard_error": 0.089, "cells": 127, "mean_from_the_stack_with_no_layer": -0.579}, "r2SCAN": {"vacuum_step_hafnia_less_silica_eV": -0.22, "slab_gap_eV": 4.139, "highest_filled_state_shares": {"O": 0.96, "Si": 0.0, "Hf": 0.04, "Na": 0.0, "Dy": 0.0}, "lowest_empty_state_shares": {"O": 0.54, "Si": 0.04, "Hf": 0.35, "Na": 0.01, "Dy": 0.05}, "threshold_shift_V": -1.203, "largest_force_left_eV_per_angstrom": 0.814, "dopants": {"Dy": {"effective_coordination_number": 5.54, "oxygen_bond_angstrom": 2.272, "share_of_its_oxygens_on_Si": 0.58, "share_of_its_oxygens_on_Hf": 0.65}, "Na": {"effective_coordination_number": 4.21, "oxygen_bond_angstrom": 2.331, "share_of_its_oxygens_on_Si": 0.44, "share_of_its_oxygens_on_Hf": 0.56}}, "Si_O_Si_bridges": 40, "oxygens_on_one_Si": 16, "O_O_bonds": 0}, "structure_from_the_learned_potentials": {"cell_angstrom": [10.5, 10.5, 29.0], "elements": "O O Si O O O O O O Si Si O Si Si Si O O O Si O O O Si O O O Si Si O O Si O O O Si O Si O O Si O O O O O Si O Si O Si Si O O Si Si Si O O O O O Si O O O O Si Si O O O O Hf Hf O Hf O O Hf O Hf O O Hf Hf O Hf O Hf O O O O O O Hf O O O O O Hf O Hf O O Hf Hf O O Hf O O O O O O O O O Hf O O O O Hf O O Hf Hf Hf O O Hf O Hf Hf O O O O O Hf O Na O O Dy O Dy Dy Dy O Dy O O Dy Na O O O O", "tags": "100001000111110101000100000111101001000111011101100111001001000100101010111212121111222121222211111122111121212122212122121122121111222222221122111111111111111111", "positions_angstrom": [[5.34, 4.376, 10.367], [2.27, 1.735, 8.581], [4.449, 5.534, 6.384], [8.019, 7.15, 5.391], [8.524, 3.012, 6.615], [0.358, 5.03, 10.666], [5.318, 6.712, 5.643], [0.569, 9.319, 8.831], [6.514, 10.289, 7.881], [2.715, 0.716, 9.811], [0.748, 0.269, 12.337], [5.859, 8.549, 9.937], [10.263, 2.975, 12.979], [5.332, 2.626, 15.529], [6.81, 8.898, 8.699], [9.842, 8.261, 15.699], [5.598, 1.404, 6.018], [8.324, 9.066, 9.3], [6.651, 0.181, 6.283], [6.735, 7.722, 7.589], [9.37, 0.597, 8.035], [4.87, 5.608, 17.817], [8.494, 4.187, 7.728], [1.124, 5.967, 8.506], [9.398, 8.479, 7.082], [2.342, 7.92, 7.36], [1.857, 1.486, 6.993], [9.562, 4.161, 10.382], [4.038, 1.241, 10.577], [9.683, 0.148, 12.405], [0.085, 5.88, 13.926], [7.057, 4.287, 8.428], [6.981, 7.23, 12.039], [2.818, 5.676, 6.29], [5.484, 4.293, 8.773], [4.198, 5.885, 12.37], [4.62, 2.615, 6.516], [8.17, 0.663, 5.846], [8.886, 5.684, 7.312], [6.283, 8.655, 11.538], [1.547, 0.438, 10.906], [4.884, 8.94, 12.355], [1.88, 10.378, 6.761], [1.557, 9.645, 13.242], [9.101, 2.613, 14.05], [1.594, 5.845, 10.05], [4.791, 5.529, 7.979], [4.041, 4.644, 11.342], [7.18, 9.936, 11.668], [1.972, 9.331, 7.995], [1.638, 6.504, 7.04], [8.321, 5.118, 10.921], [9.639, 2.929, 11.456], [8.061, 5.991, 12.319], [9.27, 1.555, 6.711], [6.573, 7.714, 5.969], [1.874, 7.232, 10.758], [0.367, 1.914, 6.434], [4.869, 4.063, 5.784], [9.978, 5.47, 15.38], [4.868, 2.918, 8.118], [9.285, 6.987, 6.43], [3.149, 9.836, 8.987], [0.4, 0.198, 15.643], [9.59, 3.572, 8.756], [6.321, 9.27, 5.496], [4.484, 1.824, 12.082], [9.541, 9.507, 8.338], [3.782, 3.293, 12.203], [3.066, 2.214, 6.196], [2.875, 4.864, 10.242], [0.346, 6.641, 6.038], [5.034, 4.318, 19.55], [6.828, 6.442, 18.077], [10.14, 0.293, 19.593], [3.29, 0.609, 22.072], [8.352, 10.277, 17.55], [8.54, 9.7, 21.593], [5.054, 9.674, 19.49], [6.789, 7.296, 23.606], [10.437, 0.978, 17.432], [6.47, 2.921, 19.448], [3.874, 2.256, 16.179], [7.09, 1.625, 18.205], [10.29, 5.856, 22.083], [3.286, 4.482, 23.557], [8.543, 3.192, 23.179], [6.763, 7.107, 16.035], [5.041, 8.443, 23.177], [5.254, 4.071, 14.844], [1.541, 6.972, 21.791], [5.039, 1.727, 21.786], [5.04, 6.975, 21.788], [3.288, 9.733, 23.54], [7.412, 5.197, 13.567], [8.669, 9.31, 19.41], [1.382, 5.526, 18.271], [1.428, 2.264, 17.131], [6.594, 5.696, 19.932], [10.453, 8.188, 19.47], [10.288, 7.295, 23.606], [3.29, 5.856, 22.083], [1.704, 10.446, 17.979], [3.041, 6.523, 18.232], [5.154, 0.564, 17.99], [6.874, 9.545, 14.644], [6.789, 5.859, 22.08], [3.234, 1.448, 18.002], [10.294, 2.042, 23.6], [8.336, 5.234, 17.531], [8.54, 8.446, 23.178], [4.107, 7.922, 14.519], [8.545, 4.451, 21.6], [1.544, 1.726, 21.781], [1.536, 9.698, 21.593], [3.272, 0.342, 19.942], [6.792, 9.738, 23.549], [6.947, 0.173, 19.883], [5.045, 9.699, 21.594], [10.295, 4.484, 23.557], [1.586, 9.32, 19.556], [3.29, 2.039, 23.606], [8.454, 7.791, 18.014], [3.314, 8.315, 19.219], [5.036, 4.448, 21.6], [5.039, 3.192, 23.181], [3.091, 10.128, 15.502], [6.79, 4.485, 23.551], [1.344, 8.82, 15.32], [4.783, 9.847, 14.319], [7.976, 8.717, 16.109], [3.443, 5.671, 20.016], [8.539, 6.975, 21.789], [10.292, 0.607, 22.073], [6.79, 2.045, 23.602], [1.54, 8.442, 23.178], [6.79, 0.61, 22.074], [3.292, 7.292, 23.609], [10.289, 9.736, 23.548], [8.541, 1.726, 21.786], [1.82, 7.722, 16.91], [8.937, 2.337, 17.436], [1.543, 3.191, 23.179], [1.54, 4.447, 21.598], [6.348, 1.081, 9.96], [6.075, 1.867, 12.059], [5.859, 1.304, 14.743], [8.339, 3.954, 15.792], [9.51, 6.519, 12.87], [7.701, 0.825, 13.182], [5.514, 6.11, 14.283], [2.886, 7.746, 12.526], [6.478, 2.832, 16.687], [10.244, 6.553, 17.357], [0.521, 4.376, 13.345], [3.784, 0.904, 13.245], [2.178, 1.5, 14.922], [1.465, 3.742, 19.498], [1.305, 6.976, 14.064], [3.551, 3.016, 19.064], [0.983, 1.839, 13.04], [6.189, 8.265, 18.838]]}, "structure_after_r2SCAN": {"cell_angstrom": [10.5, 10.5, 29.0], "elements": "O O Si O O O O O O Si Si O Si Si Si O O O Si O O O Si O O O Si Si O O Si O O O Si O Si O O Si O O O O O Si O Si O Si Si O O Si Si Si O O O O O Si O O O O Si Si O O O O Hf Hf O Hf O O Hf O Hf O O Hf Hf O Hf O Hf O O O O O O Hf O O O O O Hf O Hf O O Hf Hf O O Hf O O O O O O O O O Hf O O O O Hf O O Hf Hf Hf O O Hf O Hf Hf O O O O O Hf O Na O O Dy O Dy Dy Dy O Dy O O Dy Na O O O O", "tags": "100001000111110101000100000111101001000111011101100111001001000100101010111212121111222121222211111122111121212122212122121122121111222222221122111111111111111111", "positions_angstrom": [[5.39, 4.373, 10.37], [2.27, 1.735, 8.581], [4.449, 5.534, 6.384], [8.019, 7.15, 5.391], [8.524, 3.012, 6.615], [0.506, 4.898, 10.641], [5.318, 6.712, 5.643], [0.569, 9.319, 8.831], [6.514, 10.289, 7.881], [2.753, 0.723, 9.794], [0.782, 0.246, 12.285], [5.863, 8.552, 9.948], [10.303, 2.998, 12.837], [5.418, 2.826, 15.494], [6.81, 8.898, 8.699], [10.12, 8.314, 15.591], [5.598, 1.404, 6.018], [8.325, 9.055, 9.296], [6.651, 0.181, 6.283], [6.735, 7.722, 7.589], [9.37, 0.597, 8.035], [5.001, 5.374, 17.256], [8.494, 4.187, 7.728], [1.124, 5.967, 8.506], [9.398, 8.479, 7.082], [2.342, 7.92, 7.36], [1.857, 1.486, 6.993], [9.631, 4.195, 10.3], [4.091, 1.258, 10.544], [9.718, 0.108, 12.334], [0.215, 5.896, 13.748], [7.057, 4.287, 8.428], [7.142, 7.306, 11.971], [2.818, 5.676, 6.29], [5.484, 4.293, 8.773], [4.227, 5.927, 12.314], [4.62, 2.615, 6.516], [8.17, 0.663, 5.846], [8.886, 5.684, 7.312], [6.351, 8.704, 11.526], [1.59, 0.378, 10.856], [5.041, 8.779, 12.511], [1.88, 10.378, 6.761], [1.677, 9.703, 13.196], [9.186, 2.616, 13.927], [1.648, 5.848, 10.035], [4.791, 5.529, 7.979], [4.076, 4.67, 11.312], [7.153, 10.05, 11.596], [1.972, 9.331, 7.995], [1.638, 6.504, 7.04], [8.469, 5.303, 10.646], [9.552, 2.983, 11.382], [8.263, 6.081, 12.082], [9.27, 1.555, 6.711], [6.573, 7.714, 5.969], [1.872, 7.232, 10.758], [0.367, 1.914, 6.434], [4.869, 4.063, 5.784], [9.935, 5.499, 15.104], [4.868, 2.918, 8.118], [9.285, 6.987, 6.43], [3.149, 9.836, 8.987], [0.492, 0.348, 15.258], [9.59, 3.572, 8.756], [6.321, 9.27, 5.496], [4.585, 1.871, 12.02], [9.541, 9.507, 8.338], [3.818, 3.316, 12.186], [3.066, 2.214, 6.196], [2.964, 4.904, 10.171], [0.346, 6.641, 6.038], [5.308, 3.884, 18.953], [6.857, 6.261, 17.594], [10.297, 0.122, 19.171], [3.432, 0.247, 21.529], [8.52, 10.198, 17.159], [8.681, 9.339, 21.05], [5.136, 9.361, 18.932], [6.93, 6.934, 23.063], [10.413, 0.972, 17.055], [6.755, 2.462, 19.352], [3.867, 2.588, 15.82], [7.118, 1.407, 17.804], [10.431, 5.495, 21.54], [3.427, 4.121, 23.014], [8.685, 2.83, 22.636], [7.118, 6.893, 15.492], [5.183, 8.082, 22.634], [5.8, 4.177, 14.716], [1.683, 6.611, 21.248], [5.18, 1.366, 21.243], [5.182, 6.613, 21.245], [3.429, 9.371, 22.997], [7.605, 5.152, 13.21], [8.891, 9.173, 18.994], [1.547, 5.328, 17.738], [1.508, 2.17, 16.937], [6.692, 5.474, 19.398], [10.521, 7.902, 19.033], [10.43, 6.933, 23.063], [3.432, 5.494, 21.54], [1.597, 10.139, 17.378], [3.256, 6.248, 17.84], [5.269, 0.345, 17.469], [6.931, 9.6, 14.542], [6.931, 5.497, 21.537], [3.303, 1.117, 17.488], [10.435, 1.68, 23.057], [8.49, 5.143, 17.24], [8.682, 8.085, 22.635], [3.763, 8.288, 14.656], [8.686, 4.089, 21.057], [1.686, 1.365, 21.238], [1.677, 9.336, 21.05], [3.337, -0.029, 19.284], [6.934, 9.377, 23.006], [7.026, -0.291, 19.341], [5.187, 9.338, 21.051], [10.436, 4.123, 23.014], [1.747, 8.915, 18.931], [3.432, 1.677, 23.063], [8.375, 7.708, 17.685], [3.497, 7.924, 19.036], [5.177, 4.087, 21.058], [5.181, 2.83, 22.638], [3.254, 10.57, 15.585], [6.932, 4.124, 23.008], [1.651, 8.997, 15.398], [4.874, 9.982, 14.372], [8.185, 8.618, 15.81], [3.635, 5.215, 19.478], [8.68, 6.614, 21.246], [10.433, 0.246, 21.53], [6.931, 1.683, 23.059], [1.682, 8.081, 22.635], [6.931, 0.248, 21.532], [3.434, 6.931, 23.066], [10.431, 9.375, 23.005], [8.683, 1.365, 21.244], [1.964, 7.722, 16.958], [8.833, 2.227, 16.877], [1.684, 2.829, 22.636], [1.682, 4.085, 21.055], [6.515, 1.162, 9.929], [6.168, 1.967, 12.01], [6.106, 1.486, 14.836], [8.221, 4.05, 15.416], [9.705, 6.586, 12.64], [7.78, 0.893, 13.159], [5.802, 6.164, 13.93], [2.887, 7.831, 12.521], [6.216, 3.055, 16.929], [10.352, 6.421, 17.1], [0.631, 4.356, 13.212], [3.956, 0.927, 13.196], [2.202, 1.778, 14.687], [1.823, 3.526, 18.924], [1.474, 6.893, 13.972], [3.841, 2.618, 18.602], [1.016, 1.869, 12.805], [5.802, 8.047, 17.675]]}, "notes_on_the_results": {"known_limit": "Where our DFT code holds a lanthanide's 4f shell in the core, it uses pslibrary's PAW files with an added f projector. That projector was set by agreement with VASP, so a repeat in VASP isn't wholly independent. "}, "run_times": ["melt and quench of 2 cells with the learned potential PET-MAD, 64 runs (162 atoms): 2,286 to 7,151 s each on 4 vCPUs (AMD EPYC, Intel Xeon).", "r²SCAN relaxation in our DFT code, 127 runs (162 atoms): 120 to 1,140 s each on 16 vCPUs (AMD EPYC, Intel Xeon).", "HSE06 single point in our DFT code, 4 runs (162 atoms): 818 to 1,476 s each on 16 vCPUs (Intel Xeon)."]}